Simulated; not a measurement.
{"formula": "Na5UO6", "space_group": "C2/m", "property": "a calculation that gave no result", "of": {"calculation": "the phonons' Boltzmann equation", "settings": {"functional": "r2SCAN", "temperature": 300, "grain": 100}}, "method": {"name": "the phonons' Boltzmann equation, for the crystal as relaxed in r²SCAN", "program": "dft"}, "notes": ["The remaining notes are on the crystal's structure and ground state.", "The ground state's two gaps alone don't show whether spin–orbit coupling has inverted the bands.", "By the formula's charges, its anions' p bands have holes, which r²SCAN tends to spread too far. A real crystal would probably trap those, on single anions or between two, and so have a wider gap.", "r²SCAN can choose the wrong magnetic order, or give one to a crystal that really has none."], "caution": "The crystal's structure or ground state is in some doubt; see the notes after the results.", "structure": {"cell": {"a": 5.759, "b": 9.925, "c": 5.806, "beta": 109.85}, "sites": [["Na", "2a", 0, 0, 0], ["Na", "4g", 0, 0.3235, 0], ["Na", "4h", 0, 0.1667, 0.5], ["U", "2d", 0, 0.5, 0.5], ["O", "4i", 0.2899, 0, 0.7202], ["O", "8j", 0.2205, 0.3548, 0.7285]], "relaxed_in": "r²SCAN", "starting_structure": "a calculated one, made by putting other elements into a structure from the Materials Project or the Crystallography Open Database and relaxing it with the learned potential PET-OMat"}, "ground_state": {"method": "r²SCAN", "program": "dft", "energy_above_hull_meV_per_atom": 43, "magnetic_order": "ferromagnetic", "kind_of_order_is_decided_in_this_method": false}, "notes_on_the_results": {"notes": ["The conductivity isn't settled, since in 2 of the first 2 pairs of displaced supercells the electrons settled with other magnetic moments than the crystal's at rest. The supercells have other k-points and another smearing than the ground state, which can change a metal's moments too.", "The remaining notes are on the crystal's structure and ground state.", "The magnetic order is undecided, since the lowest states are too close to rank with confidence.", "Spin–orbit coupling takes the ground state's largest spin moment from 0.14 to 0.09 μB."]}, "run_times": {"this_calculation": ["Drawing of randomly displaced supercells: 2 s on 4 vCPUs (AMD EPYC).", "r²SCAN single point, 4 runs (spin-polarised): from 38 s (36 atoms, 36 k-points) to 94 s (60 atoms, 25 k-points) on 16 vCPUs (Intel Xeon), summing to 3.7 min.", "Together these used 59 vCPU-minutes."]}}